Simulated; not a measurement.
{"formula": "NaCoO2", "space_group": "P6_3/mmc", "property": "large polarons", "method": {"name": "r²SCAN+U (U = 2.3 eV on Co), by Fröhlich's model and Feynman's solution of it, from the band masses, the Born charges and the vibrations at Γ", "program": "dft", "known_error": "In our tests on six simple semiconductors and halides, the electrons' coupling lay within 20% of the value that follows from measurements in five (listed by Devreese, arXiv:cond-mat/0004497) and was half of it in CuCl (whose measured phonon we took from memory), and holes, edges of d or f bands and compounds of Pb, Bi or Po weren't tested."}, "notes": ["Masses are in electron masses, at the polar phonons' energy from each band edge, and α is the Fröhlich coupling. The model leaves out short-range forces, which can trap a carrier whatever its α.", "Here k is in the reciprocal vectors of the cell that is given.", "The remaining notes are on the crystal's structure and ground state.", "A real form can lie above another if it is made at high pressure or temperature. DFT can also misrank two forms, as r²SCAN puts rutile above anatase, and hcp Co above bcc.", "In a compound of low-spin Fe, Co or Ni without moments, the gap in r²SCAN+U can be too wide as well as too narrow."], "caution": "Some of these results are doubtful; see the notes after them.", "structure": {"cell": {"a": 2.874, "c": 10.458}, "sites": [["Na", "2c", "1/3", "2/3", 0.25], ["Co", "2a", 0, 0, 0], ["O", "4f", "1/3", "2/3", 0.5951]], "relaxed_in": "r²SCAN+U (U = 2.3 eV on Co)", "starting_structure": "a calculated one from the Materials Project"}, "values": {"electron_frohlich_coupling": 1.35, "electron_polaron_binding_meV": 93, "electron_polaron_mass_m_e": 1.6, "hole_frohlich_coupling": 2.23, "hole_polaron_binding_meV": 157, "hole_polaron_mass_m_e": 5.5, "mean_longitudinal_polar_phonon_meV": 68}, "ground_state": {"method": "r²SCAN+U", "program": "dft", "energy_above_hull_meV_per_atom": 13, "magnetic_order": "none"}, "notes_on_the_results": {"notes": ["ε∞ is 4.86 and ε₀ is 7.96, and 1/ε∞ − 1/ε₀, as a mean over directions, is 0.0825. The longitudinal polar modes that screen most lie between 40 and 84 meV.", "Electrons, at a point near k = (0.26, 0, 0): the conductivity mass is 1.2, and α uses ⟨√m⟩² = 1.3. Summed over the polar modes, α is 1.35, and with a mean phonon of 68 meV the length √(ħ/2mω) is 6.7 Å. The polaron is bound by 93.2 meV, and its mass is 1.6.", "Holes, at a point near k = (0.15, 0, 0): the conductivity mass is 3.2, and α uses ⟨√m⟩² = 3.6. Summed over the polar modes, α is 2.23, and with a mean phonon of 69 meV the length √(ħ/2mω) is 3.9 Å. The polaron is bound by 157 meV, and its mass is 5.5. With the band's anisotropy, the coupling is taken to add to the polaron's mass as α = 2.65 would in a round band. By direction and band, the masses run from about 1.9 to 9.2 or more, so one mass stands for them only roughly. So heavy a carrier, with so short a length, may really be a small polaron, which this model doesn't describe.", "The remaining notes are on the crystal's structure and ground state.", "The crystal lies 13 meV per atom above another structure of this formula, one from the Materials Project in space group R-3m."]}, "run_times": {"this_property": ["r²SCAN+U DFPT Γ-point phonons, permittivity and Born charges with their ground state (8 atoms, 300 k-points, further k-points of its own for the field's response): 30 s on 16 vCPUs (Intel Xeon).", "r²SCAN+U single point with band energies, 3 runs (8 atoms, 676 k-points): from 9 s (bands at 1 k-point) to 13 s (bands at 91 k-points) on 4 vCPUs (Intel Xeon), summing to 35 s.", "Together these used 10 vCPU-minutes."]}}